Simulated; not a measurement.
{"material": "amorphous B₀.₈Dy₀.₂O₁.₅ on 4H-SiC", "family": "amorphous insulators on GaN and silicon carbide", "design": {"channel": "4H-SiC", "host": "B", "guest": "Dy", "share": 0.2, "nitrogen": 0}, "what": "band alignment of amorphous B₀.₈Dy₀.₂O₁.₅ on 4H-SiC(0001)", "method": "The line-up is the mean of 10 stacks in r²SCAN, and the insulator's edges are the median of 6 vibrating cells in dielectric-dependent PBE0. All were quenched with the learned potential PET-MAD. The channel's edges are HSE06's, with spin–orbit coupling. The code is our DFT code, but for the channel's lattice and spin–orbit shift and the permittivity, which are VASP's. The interfaces are abrupt, with no interlayer. A stack has a gap if r²SCAN gives it over 0.3 eV at its one k-point. The others are averaged in, and the barriers are unsound if they are the majority. The optical permittivity is from r²SCAN in VASP.", "check_against_measurements": {"summary": "Barriers for holes were compared with 18 photoemission values from three groups, mostly of simple oxides on GaN. A change of insulator within one group's values was 0.63 eV off, against 1.03 eV for predicting no change, but among the metal oxides alone it was hardly better than predicting no change. Barriers for electrons failed the same check (1.6 eV off, no better than no change), and oxynitrides, the interface's own dipole and the other properties are unchecked.", "properties": {"barrier for holes": {"bar": "missed, with an error in a change of 0.63 eV, where 0.5 was allowed and predicting no change gives 1.03", "least_change_taken_as_resolved": "0.65 eV"}}, "failed": {"barrier for electrons": "an error in a change of 1.63 eV, against a bar of 0.50 and 1.60 for predicting no change"}}, "known_limit": "Against 12 measured cases on GaN and SiC, ten of this method's conduction edges were within about 0.8 eV, as often high as low. MgO's was about 3 eV too low, and that of an oxide of Al and Ti 1.5 eV too high. So a change in the barrier for electrons between insulators was no better than predicting none. Where our DFT code holds a lanthanide's 4f shell in the core, it uses pslibrary's PAW files with an added f projector. That projector was set by agreement with VASP, so a repeat in VASP isn't wholly independent.", "caveats": ["The learned potential treated Dy as Y. DFT has Dy with its 4f shell in the core, so the edges leave out any 4f levels.", "By our own rule, a cell is partly crystallised if its cations' strongest Bragg peak is over half a perfect crystal's. Glassy ones have 0.15 to 0.4 of it, and some lie between.", "The hybrid's gaps of these glasses can miss those of real films by about 2 eV either way. Silica's is 9.9 eV against a measured 8.9 (Afanas'ev and Stesmans, 2000), and MgO's barriers on GaN are 2.3 eV for holes and 0.1 for electrons, against a measured 1.2 and 2.8 (Supardan and colleagues, 2019)."], "percent_of_stacks_with_a_gap": 100.0, "channel_gap_ev": 3.137, "values": {"electron_barrier_ev": 2.288, "hole_barrier_ev": 3.09, "insulator_gap_ev": 8.516, "density_g_cm3": 3.266, "optical_permittivity": 2.418}, "standard_errors_of_sampling": {"electron_barrier_ev": 0.22, "hole_barrier_ev": 0.25, "insulator_gap_ev": 0.139, "density_g_cm3": 0.049, "optical_permittivity": 0.025}, "partly_crystallised_but_counted_with_the_rest": {"stacks": "0 of 10", "cells_of_the_glass": "0 of 6"}, "definitions": "The barrier for holes is the channel's valence edge less the insulator's, and that for electrons is the insulator's conduction edge less the channel's. By our own rule, the glass's valence edge passes over one filled level for every 20 anions, which in oxides usually puts it 0.2 to 0.7 eV under the highest, and with nitrogen can put it further. Its conduction edge passes over up to as many empty levels that are spread over fewer than ten atoms.", "run_times": ["r²SCAN and HSE06 on the channel's crystal in our DFT code (8 atoms): 8 s on 16 vCPUs (Intel Xeon).", "melt, quench and vibrations of the glass with PET-MAD, 6 runs (125 atoms): 2,394 to 2,657 s each on 4 vCPUs (AMD EPYC).", "r²SCAN relaxation of the glass in our DFT code, 6 runs (125 atoms): 428 to 557 s each on 16 vCPUs (AMD EPYC, Intel Xeon).", "levels of the glass in our DFT code, once with HSE06 and twice with dielectric-dependent PBE0, 6 runs (125 atoms): 253 to 632 s each on 16 vCPUs (AMD EPYC, Intel Xeon).", "melt and quench of the insulator on the channel with PET-MAD, 10 runs (295 atoms): 1,075 to 2,042 s each on 16 vCPUs (AMD EPYC, Intel Xeon).", "r²SCAN relaxation of the stack in our DFT code, 10 runs (391 atoms): 254 to 559 s each on 16 vCPUs (AMD EPYC, Intel Xeon)."]}